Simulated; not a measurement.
{"formula": "CaO", "space_group": "Cmcm", "property": "spin–orbit splittings at the band edges", "method": {"name": "r²SCAN with spin–orbit coupling", "program": "dft", "known_error": "In our tests on 11 semiconductors with no atom heavier than tellurium, r²SCAN's split-off energies were typically 5% under the measured ones (in Carrier and Wei, arXiv:cond-mat/0403409), while its gaps are usually too narrow, and its spin splittings have had only one test against measurement (Sakano et al., arXiv:1205.3005)."}, "notes": ["The bands, and so the gap, were made self-consistent with spin–orbit coupling, with no atom moved.", "The crystal has an inversion, which with time reversal keeps every level twofold, so no band's spins are split.", "The remaining notes are on the crystal's structure and ground state.", "The gap in r²SCAN is typically 20 to 30% too narrow, by our tests."], "values": {"r²SCAN_gap_without_the_coupling_eV": 3.96, "r²SCAN_gap_with_the_coupling_eV": 3.96, "valence_top_at": "Γ", "conduction_bottom_at": "Γ", "valence_spin_splitting_meV": 0, "valence_spin_splitting_coefficient_α_eV_Å": 0, "conduction_spin_splitting_meV": 0, "conduction_spin_splitting_coefficient_α_eV_Å": 0}, "measured": ["Measured on CaO (Fm-3m): band gap 6.9 eV (direct, optical).", "Measured on CaO (Fm-3m): band gap 7.0 eV.", "Measured on CaO (NaCl type, Fm-3m): band gap 7.0 eV (approximate value)."], "structure": {"cell": {"a": 3.539, "b": 14.177, "c": 4.755}, "sites": [["Ca", "4c", 0, 0.0791, 0.25], ["Ca", "4c", 0, 0.3133, 0.25], ["O", "4c", 0, 0.6862, 0.25], ["O", "4c", 0, 0.9192, 0.25]], "relaxed_in": "r²SCAN", "starting_structure": "a calculated one from the Open Quantum Materials Database"}, "ground_state": {"method": "r²SCAN", "program": "dft", "energy_above_hull_meV_per_atom": 96, "magnetic_order": "none"}, "notes_on_the_results": {"notes": ["Without the coupling, neither edge is a threefold level that lies clear of the other bands, so no split-off energy is given.", "The remaining notes are on the crystal's structure and ground state.", "The crystal lies 96 meV per atom above another structure of this formula, a measured one (COD 9006712) in space group Fm-3m."]}, "run_times": {"this_property": ["r²SCAN+SOC single point with band energies (8 atoms, 80 k-points, with a search for the band edges over many further k-points): 7 s on 16 vCPUs (AMD EPYC)."]}}